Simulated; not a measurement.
{"title": "A matched pair for the selective deposition of Y₂O₃: Y(MeCp)₃, with SiMe₃(NMe₂) as the inhibitor, on W(110) and on HfO₂", "precursor": "Y(MeCp)₃ [tris(methylcyclopentadienyl)yttrium]", "inhibitor": "SiMe₃(NMe₂) [(dimethylamino)trimethylsilane]", "co-reactant": "H₂O [water]", "series": ["Selective deposition: each precursor, after SiMe₃(NMe₂) [(dimethylamino)trimethylsilane], on two surfaces. The first is bare W(110), and the second is amorphous HfO₂ with 6.7 OH per nm²"], "method": "Plane-wave PAW DFT, on periodic slabs. Learned potentials quenched any glass and proposed the poses and paths, and r²SCAN+rVV10 refined the lowest, so it gives the structures, bond lengths and charges. The other functionals' energies are single points on those structures, with hybrids only where the slab has a gap. A lower pose or path may exist, and only a few sorts of first reaction were searched. On a layer those were up to three sorts at what is left of the surface, and one attack on the inhibitor.", "known_errors": "Such calculations failed our test of whether they predict a measured selectivity. A kinetic rule, which we fixed beforehand, turned their energies into a call of growth on one surface, on the other, or with no selectivity. It was right for 22 of 50 published cases (44%), where always saying “no selectivity” is right for 25. Of the 25 selective cases it got 6 and had 3 backwards, and it called 9 of the other 25 selective. Where all the functionals agreed it was right for 19 of 38. On 24 further cases it got 11, as does that same guess. This tests the slabs, the energies and that rule together, and says nothing of any one energy's accuracy. The simpler comparisons of rates that are given here weren't tested themselves, and neither they nor the methods' agreement should be read as a forecast of whether or where a film grows. Each surface is one small, ideal patch, which is taken to stay as it is. A rate is that of the most reactive site that was found, however scarce, so a face with few such sites can seem as reactive as one with many. Steps, grain boundaries, dirt, later reactions, the precursor's decomposition in the gas and the growth of nuclei are left out, so a ratio of first steps' rates isn't a film's selectivity. This method's transition states missed our check against measurements: r²SCAN+rVV10 put 18 of 19, mostly of small molecules on silicon and metals, lower against the gas than experiments do, and was off by 0.38 eV on average (76% of their mean size, or 3.7 decades in a rate at 250 °C), and rev-vdW-DF2 by 0.30 eV (59%). A second check judged r²SCAN+rVV10's mean errors by pass marks that we fixed beforehand. Its measurements are mostly of small molecules, and its desorptions mostly of weakly bound ones, near 200 K. The 55 free-energy barriers to desorption from metals were 22% off, mostly too high, which passes, but is no better than guessing one value for all (rev-vdW-DF2 was 30% off, mostly too low, and misses). Without Au and Ag r²SCAN+rVV10's error is 32%, which would miss. The 31 on bare oxides and graphite were 18% off, which passes (rev-vdW-DF2 was 29% off, and misses). The 20 prefactors of desorption were 1.5 decades off, mostly too high, which only just passes, but is no better than guessing one value for all. The 16 free-energy barriers to a first reaction on metals were 26% off, mostly too low, which misses (rev-vdW-DF2 was 26% off, mostly too low, and misses). The 14 free-energy barriers to a layer's decomposition on metals were 51% off, mostly too high, which misses, and is no better than guessing one value for all (rev-vdW-DF2 was 50% off, and misses). The worst was four times too high, in a perfect layer that left its fragments no free site, and 3 more layers gave no value. The 10 chances that a precursor reacts at a collision were 4.2 decades off, too high in 8, which misses, and is no better than guessing one value for all (rev-vdW-DF2 was 4.0 decades off, too high in 8, and misses). About half of those references are our estimates from the dose that saturates a face, whereas the calculation is for its best site. The 12 chances that H₂ or CH₄ reacts at a collision with a metal were 1.6 decades off, too high in 12, which passes (rev-vdW-DF2 was 1.0 decades off, too high in 10, and passes). The 43 full layers' densities were 27% off, which misses. On metals the outcome was right for 42 of 43 molecules that react on heating, and 18 of 27 that leave whole, which misses. Another 5 of its slowest cases hadn't ended. No rate was checked for a precursor of Mo, Ru or Hf, on a native oxide, or for any precursor on a layer.", "definitions": "Energies are electronic ones, in eV, with no zero-point term. A binding energy, a top and a reaction energy count from the surface and the molecule apart, and are negative where they lie lower. A reaction's top is its highest saddle, or what stands in for one, and its products may lie higher still. Its barrier is that top above the whole molecule's bound state, as it's given. No barrier was searched between that state and the gas or a path's start, so the desorption barrier is taken as the binding's size. A reaction's values are those of the site where its path was followed, and its product may lie lower at another. A table of the fastest reaction's rates takes each method's own fastest at each temperature. But on a layer each reaction's way in from the gas was followed too, and gives the top where it's the harder step. A layer's loss counts from the intact layer, with any co-reactant apart. It's that of one of the better-held molecules, so a weaker one may go sooner, and the last ones later. A method that has no value for it is given r²SCAN+rVV10's in the fates. Those and the uptakes are a freshly dosed layer's, before any co-reactant. A star marks what is bound to the surface, and ·H a molecule or ligand that has taken up a hydrogen.", "rates": {"about": "Rates are by transition-state theory, from each named method's energies on r²SCAN+rVV10's structures, with a value for each temperature. The spread is the range of the methods' logarithms. rev-vdW-DF2 and optB88-vdW are close kin, so their agreement shows little. Gases are ideal, with their translation, rigid rotation, symmetry number and spin. Calculated vibrations are r²SCAN+rVV10's harmonic ones, of the whole molecule and of the surface's light atoms that it engages. A small imaginary one counts as real, and any under 50 cm⁻¹ is raised to that. Estimated vibrations come from a rule of ours, which turns a gas's rigid motions into soft vibrations and is fitted to calculated ones, so their prefactors are only typical ones. On 919 calculated states, most of them outside that fit, it misses the free energy's thermal part by 12% on average (about 13-fold in a rate at 280 °C), and by far more with bulky ligands, so it's shifted to match a like calculated state where there is one. For a bulky precursor that is bonded or reacting on an insulator's layer, that shift instead comes from fits of ours to how tightly its structure is held, made on about 4,000 calculated states. With each face left out in turn, they miss those states' thermal part by 5% on average (about threefold in a rate at 250 °C). They're less sure in the most crowded states, and at a top that is no saddle. On a conductor's layer the same fits are used, and are less sure, since they were made on insulators. They're corrected there by half of their mean miss on the clean face, for that precursor or else for others. Every site is taken to cover 0.2 nm², to match the calculated one, to ignore its neighbours and to trap each molecule that strikes it while it's empty. Desorption follows from that by detailed balance. “At once” marks a constant over kT/h, about 10¹³ s⁻¹, where this theory fails and no spread is given. A reaction's rate is how fast an unreacted site is converted for good, if that were its only reaction. A product can fall back until its by-product leaves, or until a further step uses it up, which is assumed to take a second. Only the time that a site spends unreacted is counted, so a rate can exceed that step's. A layer's group that leaves as a molecule counts as lost only once it's in the gas. An H atom that splits off an arriving molecule on a metal is assumed not to return. The rate includes the wait for a molecule, so it can't exceed the collisions, and methods that all reach that limit may still differ on the barrier. Tunnelling, other conformers and a weakly bound molecule's free gliding are left out, so the spread isn't the whole error. These are single steps on an ideal face, and not rates of growth.", "celsius": [150, 250, 350], "pressures_Pa": {"precursor": 10, "inhibitor": 100, "co-reactant": 100}}, "surfaces": {"W(110)": {"is": "bare W(110)", "work_function_eV": {"r²SCAN+rVV10": 4.99}}, "HfO₂": {"is": "amorphous HfO₂ with 6.7 OH per nm²", "note": "This is one patch of 1.2 nm² of one glass, whose sites differ from each other and from other patches'.", "slab's_band_edges_from_the_vacuum_eV": {"r²SCAN+rVV10": {"highest_filled": -5.69, "lowest_empty": -1.4}, "HSE06-D3(BJ)": {"highest_filled": -6.39, "lowest_empty": -1.07}}}}, "precursor_on_the_clean_surfaces": {"W(110)": {"cell": "1.13 nm², 64 atoms before the gas, 3×3 k-points and 510 eV", "doubts": ["Some of these results are doubtful; see the notes after them."], "whole_molecule": {"held_by": "9 bonds between its C and the face's W and 3 bonds between its Y and the face's W", "shortest_distances_Å": {"its C to the face's W": 2.15, "its Y to the face's W": 3.15}, "its_most_stretched_bond": "Y–C, by 86%", "bader_charge_of_the_bound_molecule_e": -0.96, "binding_energy_eV": {"r²SCAN+rVV10": -3.92, "rev-vdW-DF2": -3.36, "optB88-vdW": -3.17, "spread": "0.75 eV (19%)"}, "vibrations": "calculated", "desorption": {"log10_prefactor_per_second_at_250_C": 20.1, "log10_rate_constant_per_second": {"r²SCAN+rVV10": [-27.7, -18.5, -12.3], "rev-vdW-DF2": [-21.0, -13.1, -7.8], "optB88-vdW": [-18.7, -11.2, -6.2], "spread": [9.0, 7.3, 6.1]}}}, "fastest_reaction_by_r²SCAN+rVV10_at_250_C": {"equation": "Y(MeCp)₃ → C₁₈H₂₀Y* + H*, by C–H scission", "doubts": ["Some of these results are doubtful; see the notes after them."], "sort": "scission of one of its C–H bonds", "lengths_at_its_top_Å": {"C–H, parting": 1.45}, "bader_charge_of_the_gas's_atoms_at_its_end_e": -1.94, "barrier_eV": {"r²SCAN+rVV10": 0.14, "rev-vdW-DF2": 0.15, "optB88-vdW": 0.2, "spread": "0.06 eV (43%)"}, "top_eV": {"r²SCAN+rVV10": -3.78, "rev-vdW-DF2": -3.21, "optB88-vdW": -2.97, "spread": "0.81 eV (21%)"}, "reaction_energy_eV": {"r²SCAN+rVV10": -5.24, "rev-vdW-DF2": -4.56, "optB88-vdW": -4.31, "spread": "0.93 eV (18%)"}, "vibrations": "calculated", "log10_prefactor_per_second_at_250_C": 13.4, "notes_on_the_results": {"doubts": ["On its path the molecule comes near its periodic image, so the values include that contact.", "Its reaction energy is that of a lower form of the product, to which no way was calculated."]}}, "log10_rate_of_the_fastest_reaction_per_site_per_second": {"r²SCAN+rVV10": [4.2, 4.1, 4.1], "rev-vdW-DF2": [4.2, 4.1, 4.1], "optB88-vdW": [4.2, 4.1, 4.1], "spread": [0.0, 0.0, 0.0]}, "notes_on_the_results": {"doubts": ["The bound molecule comes within 2.9 Å of its periodic image, so its energy includes that contact.", "The bound molecule has a bond far longer than in the gas (Y–C, by 86%), so it's only loosely called whole. Its binding, and the barriers that count from it, are those of a molecule that has already opened or partly come apart."]}}, "HfO₂": {"cell": "1.19 nm², 105 atoms before the gas, 1×1 k-points and 540 eV", "doubts": ["Some of these results are doubtful; see the notes after them."], "whole_molecule": {"held_by": "1 bond between its Y and the face's O", "shortest_distances_Å": {"its Y to the face's O": 2.32}, "its_most_stretched_bond": "Y–C, by 6%", "bader_charge_of_the_bound_molecule_e": -0.01, "binding_energy_eV": {"r²SCAN+rVV10": -1.64, "rev-vdW-DF2": -1.33, "optB88-vdW": -1.64, "HSE06-D3(BJ)": -1.71, "ωB97M-V": -1.69, "spread": "0.38 eV (23%)"}, "vibrations": "calculated", "desorption": {"log10_prefactor_per_second_at_250_C": 19.7, "log10_rate_constant_per_second": {"r²SCAN+rVV10": [1.4, 5.0, 7.3], "rev-vdW-DF2": [5.2, 8.0, 9.9], "optB88-vdW": [1.5, 5.0, 7.3], "HSE06-D3(BJ)": [0.6, 4.3, 6.7], "ωB97M-V": [0.9, 4.5, 6.9], "spread": [4.6, 3.7, 3.2]}}}, "fastest_reaction_by_r²SCAN+rVV10_at_250_C": {"equation": "O–H* + Y(MeCp)₃ → O–Y(MeCp)₂* + MeCpH", "sort": "exchange of its MeCp with the face's O–H", "lengths_at_its_top_Å": {"O–H, parting": 1.29, "H–C, forming": 1.35, "Y–O, forming": 2.2}, "barrier_eV": {"r²SCAN+rVV10": 0.66, "rev-vdW-DF2": 0.51, "optB88-vdW": 0.5, "HSE06-D3(BJ)": 0.67, "ωB97M-V": 0.94, "spread": "0.44 eV (67%)"}, "top_eV": {"r²SCAN+rVV10": -0.98, "rev-vdW-DF2": -0.82, "optB88-vdW": -1.14, "HSE06-D3(BJ)": -1.04, "ωB97M-V": -0.75, "spread": "0.39 eV (40%)"}, "reaction_energy_with_the_by_product_in_the_gas_eV": {"r²SCAN+rVV10": -1.79, "rev-vdW-DF2": -1.62, "optB88-vdW": -1.89, "HSE06-D3(BJ)": -1.97, "ωB97M-V": -1.86, "spread": "0.35 eV (20%)"}, "desorption_barrier_of_the_by_product_eV": "The products lie under 0.1 eV higher apart than where the path ended, which may be a strained state.", "vibrations": "calculated", "log10_prefactor_per_second_at_250_C": 12.6, "notes_on_the_results": {"doubts": ["A path with a saddle 0.26 eV lower was passed over, for its poorer product or its other stages."]}}, "log10_rate_of_the_fastest_reaction_per_site_per_second": {"r²SCAN+rVV10": [4.1, 4.1, 4.0], "rev-vdW-DF2": [4.2, 4.1, 3.7], "optB88-vdW": [4.2, 4.1, 4.1], "HSE06-D3(BJ)": [4.1, 4.1, 4.1], "ωB97M-V": [3.1, 3.9, 3.2], "spread": [1.1, 0.2, 0.9]}, "notes_on_the_results": {"doubts": ["The bound molecule comes within 2.8 Å of its periodic image, so its energy includes that contact."]}}}, "inhibitor_on_the_clean_surfaces": {"W(110)": {"cell": "1.13 nm², 64 atoms before the gas, 3×3 k-points and 510 eV", "whole_molecule": {"held_by": "1 bond between its N and the face's W", "shortest_distances_Å": {"its N to the face's W": 2.41}, "its_most_stretched_bond": "Si–N, by 6%", "bader_charge_of_the_bound_molecule_e": -0.08, "binding_energy_eV": {"r²SCAN+rVV10": -1.38, "rev-vdW-DF2": -1.11, "optB88-vdW": -1.14, "spread": "0.27 eV (20%)"}, "vibrations": "calculated", "desorption": {"log10_prefactor_per_second_at_250_C": 19.1, "log10_rate_constant_per_second": {"r²SCAN+rVV10": [3.1, 6.2, 8.3], "rev-vdW-DF2": [6.4, 8.8, 10.5], "optB88-vdW": [6.1, 8.6, 10.2], "spread": [3.3, 2.6, 2.2]}}}, "fastest_reaction_by_r²SCAN+rVV10_at_250_C": {"equation": "SiMe₃(NMe₂) → C₅H₁₄NSi* + H*, by C–H scission", "doubts": ["Some of these results are doubtful; see the notes after them."], "sort": "scission of one of its C–H bonds", "lengths_at_its_top_Å": {"C–H, parting": 1.39}, "bader_charge_of_the_gas's_atoms_at_its_end_e": -1.13, "barrier_eV": {"r²SCAN+rVV10": 0.32, "rev-vdW-DF2": 0.34, "optB88-vdW": 0.43, "spread": "0.11 eV (34%)"}, "top_eV": {"r²SCAN+rVV10": -1.06, "rev-vdW-DF2": -0.76, "optB88-vdW": -0.7, "spread": "0.36 eV (34%)"}, "reaction_energy_eV": {"r²SCAN+rVV10": -2.61, "rev-vdW-DF2": -2.16, "optB88-vdW": -2.03, "spread": "0.58 eV (22%)"}, "vibrations": "calculated", "log10_prefactor_per_second_at_250_C": 12.1, "notes_on_the_results": {"doubts": ["Its reaction energy is that of a lower form of the product, to which no way was calculated."]}}, "log10_rate_of_the_fastest_reaction_per_site_per_second": {"r²SCAN+rVV10": [5.4, 5.3, 5.3], "rev-vdW-DF2": [5.4, 5.3, 4.8], "optB88-vdW": [5.4, 5.2, 4.4], "spread": [0.0, 0.1, 0.9]}, "other_reactions": [{"equation": "SiMe₃(NMe₂) → SiMe₃* + NMe₂*", "doubts": ["Some of these results are doubtful; see the notes after them."], "r²SCAN+rVV10": {"reaction_energy_eV": -2.57}, "notes_on_the_results": {"doubts": ["No path was found.", "On its path the molecule comes near its periodic image, so the values include that contact."]}}]}, "HfO₂": {"cell": "1.19 nm², 105 atoms before the gas, 1×1 k-points and 540 eV", "whole_molecule": {"held_by": "1 bond between its N and the face's Hf", "shortest_distances_Å": {"its N to the face's Hf": 2.73}, "its_most_stretched_bond": "Si–N, by 4%", "bader_charge_of_the_bound_molecule_e": 0.02, "binding_energy_eV": {"r²SCAN+rVV10": -1.17, "rev-vdW-DF2": -0.89, "optB88-vdW": -1.18, "HSE06-D3(BJ)": -1.27, "ωB97M-V": -1.31, "spread": "0.42 eV (36%)"}, "vibrations": "calculated", "desorption": {"log10_prefactor_per_second_at_250_C": 19.3, "log10_rate_constant_per_second": {"r²SCAN+rVV10": [6.9, 9.3, 10.9], "rev-vdW-DF2": [10.4, 12.1, "at once"], "optB88-vdW": [6.9, 9.3, 10.9], "HSE06-D3(BJ)": [5.8, 8.4, 10.1], "ωB97M-V": [5.3, 8.0, 9.8], "spread": [5.1, 4.1, null]}}}, "fastest_reaction_by_r²SCAN+rVV10_at_250_C": {"equation": "O–H* + SiMe₃(NMe₂) → O–SiMe₃* + HNMe₂", "sort": "exchange of its NMe₂ with the face's O–H", "lengths_at_its_top_Å": {"O–H, parting": 1.67, "H–N, forming": 1.04, "Si–O, forming": 1.85}, "barrier_eV": {"r²SCAN+rVV10": 0.76, "rev-vdW-DF2": 0.59, "optB88-vdW": 0.73, "HSE06-D3(BJ)": 0.84, "ωB97M-V": 0.98, "spread": "0.39 eV (51%)"}, "top_eV": {"r²SCAN+rVV10": -0.41, "rev-vdW-DF2": -0.29, "optB88-vdW": -0.45, "HSE06-D3(BJ)": -0.43, "ωB97M-V": -0.33, "spread": "0.16 eV (39%)"}, "reaction_energy_with_the_by_product_in_the_gas_eV": {"r²SCAN+rVV10": -0.96, "rev-vdW-DF2": -0.85, "optB88-vdW": -0.94, "HSE06-D3(BJ)": -1.02, "ωB97M-V": -0.95, "spread": "0.17 eV (18%)"}, "desorption_barrier_of_the_by_product_eV": {"r²SCAN+rVV10": 0.95, "rev-vdW-DF2": 0.84, "optB88-vdW": 1.01, "HSE06-D3(BJ)": 0.97, "ωB97M-V": 0.93, "spread": "0.17 eV (18%)"}, "vibrations": "calculated", "log10_prefactor_per_second_at_250_C": 11.8}, "log10_rate_of_the_fastest_reaction_per_site_per_second": {"r²SCAN+rVV10": [1.0, 0.4, -0.1], "rev-vdW-DF2": [-0.4, -0.8, -1.0], "optB88-vdW": [1.5, 0.7, 0.2], "HSE06-D3(BJ)": [1.0, 0.5, 0.0], "ωB97M-V": [-0.3, -0.4, -0.8], "spread": [1.9, 1.5, 1.2]}, "other_reactions": [{"equation": "SiMe₃(NMe₂) → SiMe₃* + NMe₂*, with further changes of bonds", "doubts": ["Some of these results are doubtful; see the notes after them."], "r²SCAN+rVV10": {"reaction_energy_eV": -1.41}, "notes_on_the_results": {"doubts": ["Bonds other than its own changed too, and the energies include that.", "Its reaction energy is that of a lower form of the product, to which no way was calculated."]}}]}}, "inhibitor_layers": {"W(110)": {"form": "a layer of SiC₅H₁₄N from SiMe₃(NMe₂), held by C–W and N–W bonds (SiMe₃(NMe₂) → SiC₅H₁₄N* + ½ H₂)", "molecules_in_the_cell": 3, "molecules_per_nm2": 2.0, "height_Å": 5.4, "bonds_to_the_face": {"Si–W": {"for_each_molecule": 0.3, "mean_Å": 3.18}, "C–W": {"for_each_molecule": 2.3, "mean_Å": 2.36}, "N–W": {"for_each_molecule": 1.0, "mean_Å": 2.4}}, "share_of_the_face_hidden_from_above": 0.84, "widest_opening_from_above_Å": 1.4, "widest_opening_with_one_missing_Å": 7.0, "energy_of_adding_the_first_eV": {"r²SCAN+rVV10": -1.63, "rev-vdW-DF2": -1.39, "optB88-vdW": -1.34, "spread": "0.29 eV (18%)"}, "loss_by_heat": {"equation": "C₅H₁₄NSi* → CH₂* + C₄H₁₂NSi*", "doubts": ["Only the scission of one of each molecule's Si–C bonds was searched. Its other bonds may part far sooner.", "Some of these results are doubtful; see the notes after them."], "top_eV": {"r²SCAN+rVV10": 0.15, "rev-vdW-DF2": 0.16, "optB88-vdW": 0.23, "spread": "0.08 eV (53%)"}, "reaction_energy_eV": {"r²SCAN+rVV10": -0.3, "rev-vdW-DF2": -0.24, "optB88-vdW": -0.12, "spread": "0.18 eV (60%)"}, "vibrations": "calculated and estimated", "log10_rate_of_crossing_its_top_per_molecule_per_second": {"r²SCAN+rVV10": [10.7, 11.0, 11.3], "rev-vdW-DF2": [10.5, 10.9, 11.1], "optB88-vdW": [9.7, 10.2, 10.6], "spread": [1.0, 0.8, 0.7]}, "notes_on_the_results": {"doubts": ["By r²SCAN+rVV10 at 250 °C its product mostly falls back, so its rate of crossing is an upper limit on its decomposing by this path.", "In C₅H₁₄NSi* → CH₂* + C₄H₁₂NSi* nothing was followed to the gas. Its products lie where the path ended, which may be far above their lowest places. So the molecule may decompose nearly as fast as it crosses that top."]}}, "loss_by_H₂O": {"equation": "C₅H₁₄NSi* + H₂O → SiMe₃(NMe₂) + OH*", "doubts": ["Some of these results are doubtful; see the notes after them."], "top_eV": {"r²SCAN+rVV10": 0.29, "rev-vdW-DF2": 0.3, "optB88-vdW": 0.22, "spread": "0.08 eV (28%)"}, "reaction_energy_with_the_by_product_in_the_gas_eV": {"r²SCAN+rVV10": 0.43, "rev-vdW-DF2": 0.32, "optB88-vdW": 0.3, "spread": "0.13 eV (30%)"}, "the_same_with_the_product_settled_to_a_lower_form_which_the_rates_do_not_use_eV": {"r²SCAN+rVV10": 0.1, "rev-vdW-DF2": 0.02, "optB88-vdW": 0.02, "spread": "0.08 eV (80%)"}, "vibrations": "calculated", "log10_rate_per_molecule_per_second": {"r²SCAN+rVV10": [-1.4, -0.8, -0.4], "rev-vdW-DF2": [-1.6, -1.0, -0.5], "optB88-vdW": [-0.6, -0.1, 0.2], "spread": [1.0, 0.9, 0.7]}, "notes_on_the_results": {"doubts": ["The layer is crowded, in that its weakest molecule gains 0.3 eV less than a lone one in r²SCAN+rVV10. Any one molecule's loss can relieve that, so a fast loss may only thin the layer."]}}}, "HfO₂": {"height_Å": 3.5, "bonds_to_the_face": {"Si–O": {"for_each_molecule": 1.0, "mean_Å": 1.66}}, "share_of_the_face_hidden_from_above": 0.76, "widest_opening_from_above_Å": 3.5, "widest_opening_with_one_missing_Å": 5.1, "face's_protons_left_in_the_cell": {"O–H": 5}, "energy_of_adding_the_first_eV": {"r²SCAN+rVV10": -1.02, "rev-vdW-DF2": -0.89, "optB88-vdW": -1.01, "HSE06-D3(BJ)": -1.08, "ωB97M-V": -1.03, "spread": "0.19 eV (19%)"}, "loss_by_heat": {"equation": "C₃H₉OSi* + H* → C₃H₁₀OSi", "top_eV": {"r²SCAN+rVV10": 0.8, "rev-vdW-DF2": 0.73, "optB88-vdW": 0.74, "HSE06-D3(BJ)": 0.8, "ωB97M-V": 0.88, "spread": "0.15 eV (19%)"}, "note": "In r²SCAN+rVV10 its top is crossed far faster than this, and the rate is set by the escape of what leaves.", "reaction_energy_with_the_by_product_adsorbed_eV": {"r²SCAN+rVV10": 0.79, "rev-vdW-DF2": 0.72, "optB88-vdW": 0.72, "HSE06-D3(BJ)": 0.78, "ωB97M-V": 0.82, "spread": "0.10 eV (13%)"}, "reaction_energy_with_the_by_product_in_the_gas_eV": {"r²SCAN+rVV10": 2.28, "rev-vdW-DF2": 2.02, "optB88-vdW": 2.25, "HSE06-D3(BJ)": 2.31, "ωB97M-V": 2.36, "spread": "0.34 eV (15%)"}, "vibrations": "calculated", "log10_rate_per_molecule_per_second": {"r²SCAN+rVV10": [-7.8, -2.8, 0.5], "rev-vdW-DF2": [-4.7, -0.3, 2.6], "optB88-vdW": [-7.4, 0.8], "HSE06-D3(BJ)": [-8.2, -3.1, 0.3], "ωB97M-V": [-8.7, -3.6, -0.1]}}, "loss_by_H₂O": {"equation": "C₃H₉OSi* + H₂O → C₃H₁₀OSi + OH*", "top_eV": {"r²SCAN+rVV10": 0.07, "rev-vdW-DF2": 0.14, "optB88-vdW": 0.12, "HSE06-D3(BJ)": 0.21, "ωB97M-V": 0.15, "spread": "0.14 eV"}, "reaction_energy_with_the_by_product_in_the_gas_eV": {"r²SCAN+rVV10": 0.47, "rev-vdW-DF2": 0.45, "optB88-vdW": 0.6, "HSE06-D3(BJ)": 0.62, "ωB97M-V": 0.55, "spread": "0.17 eV (36%)"}, "vibrations": "calculated", "log10_rate_per_molecule_per_second": {"r²SCAN+rVV10": [0.6, 1.0, 1.1], "rev-vdW-DF2": [0.1, 0.3, 0.5], "optB88-vdW": [0.1, 0.5, 0.7], "HSE06-D3(BJ)": [-0.7, -0.3, 0.0], "ωB97M-V": [-0.4, 0.3, 0.5], "spread": [1.3, 1.3, 1.1]}}}}, "precursor_on_a_full_layer": {"W(110)": {"note": "These take the layer as given, though r²SCAN+rVV10 doesn't show it to stay at 150 or 250 or 350 °C.", "cell": "1.48 nm², with 147 atoms in the slab and its layer, 2×2 k-points and a cutoff of 510 eV", "whole_molecule": {"held_by": "bonding of its Y to an inhibitor's C", "shortest_distances_Å": {"its Y to an inhibitor's C": 2.95}, "height_of_its_Y_above_the_undisturbed_layer's_highest_heavy_atom_Å": 2.2, "bader_charge_of_the_bound_molecule_e": -0.01, "binding_energy_eV": {"r²SCAN+rVV10": -0.77, "rev-vdW-DF2": -0.67, "optB88-vdW": -0.99, "spread": "0.32 eV (42%)"}, "vibrations": "estimated", "desorption": {"log10_prefactor_per_second_at_250_C": 19.3, "log10_rate_constant_per_second": {"r²SCAN+rVV10": [10.3, 12.0, "at once"], "rev-vdW-DF2": [11.5, 13.0, "at once"], "optB88-vdW": [7.7, 9.9, 11.4], "spread": [3.8, 3.1, null]}}}, "fastest_reaction_by_r²SCAN+rVV10_at_250_C": {"equation": "Y(MeCp)₃ → C₁₈H₂₀Y* + H*, by C–H scission", "doubts": ["Some of these results are doubtful; see the notes after them."], "sort": "scission of one of its C–H bonds", "lengths_at_its_top_Å": {"C–H, parting": 1.53}, "barrier_eV": {"r²SCAN+rVV10": 1.27, "rev-vdW-DF2": 1.37, "optB88-vdW": 1.4, "spread": "0.13 eV (10%)"}, "top_eV": {"r²SCAN+rVV10": 0.49, "rev-vdW-DF2": 0.7, "optB88-vdW": 0.41, "spread": "0.29 eV (59%)"}, "reaction_energy_eV": {"r²SCAN+rVV10": -0.37, "rev-vdW-DF2": -0.08, "optB88-vdW": -0.38, "spread": "0.30 eV (81%)"}, "vibrations": "estimated", "log10_prefactor_per_second_at_250_C": 11.5, "notes_on_the_results": {"doubts": ["By r²SCAN+rVV10 at 250 °C its H could return within a second, so its rate holds only if that H is carried off.", "The search moved inhibitors by up to 2.6 Å across the face, and the energies include that. No barrier to those moves was calculated, so the layer may block more than this shows."]}}, "log10_rate_of_the_fastest_reaction_per_site_per_second": {"r²SCAN+rVV10": [-8.2, -7.4, -6.8], "rev-vdW-DF2": [-10.7, -9.4, -8.5], "optB88-vdW": [-7.2, -6.6, -6.2], "spread": [3.5, 2.8, 2.3]}}, "HfO₂": {"note": "These take the layer as given, though r²SCAN+rVV10 doesn't show it to stay at 350 °C.", "cell": "1.19 nm², with 141 atoms in the slab and its layer, 1×1 k-points and a cutoff of 540 eV", "whole_molecule": {"held_by": "no bond or hydrogen bond, going by distances", "shortest_distances_Å": {"its H to an inhibitor's H": 2.1}, "height_of_its_Y_above_the_undisturbed_layer's_highest_heavy_atom_Å": 1.5, "bader_charge_of_the_bound_molecule_e": 0.0, "binding_energy_eV": {"r²SCAN+rVV10": -0.89, "rev-vdW-DF2": -0.75, "optB88-vdW": -1.22, "HSE06-D3(BJ)": -1.01, "ωB97M-V": -1.08, "spread": "0.47 eV (53%)"}, "vibrations": "estimated", "desorption": {"log10_prefactor_per_second_at_250_C": 18.2, "log10_rate_constant_per_second": {"r²SCAN+rVV10": [8.9, 10.7, 11.9], "rev-vdW-DF2": [10.6, 12.0, 13.0], "optB88-vdW": [5.1, 7.6, 9.3], "HSE06-D3(BJ)": [7.5, 9.6, 10.9], "ωB97M-V": [6.7, 8.9, 10.4], "spread": [5.5, 4.4, 3.7]}}}, "fastest_reaction_by_r²SCAN+rVV10_at_250_C": {"equation": "O–H* + Y(MeCp)₃ → O–Y(MeCp)₂* + MeCpH", "doubts": ["Some of these results are doubtful; see the notes after them."], "sort": "exchange of its MeCp with the face's O–H", "lengths_at_its_top_Å": {"O–H, parting": 1.4, "H–C, forming": 1.31, "Y–O, forming": 2.26}, "barrier_eV": {"r²SCAN+rVV10": 2.59, "rev-vdW-DF2": 2.52, "optB88-vdW": 2.39, "HSE06-D3(BJ)": 2.71, "ωB97M-V": 2.7, "spread": "0.32 eV (12%)"}, "top_eV": {"r²SCAN+rVV10": 1.69, "rev-vdW-DF2": 1.77, "optB88-vdW": 1.18, "HSE06-D3(BJ)": 1.7, "ωB97M-V": 1.62, "spread": "0.59 eV (35%)"}, "reaction_energy_with_the_by_product_in_the_gas_eV": {"r²SCAN+rVV10": 1.77, "rev-vdW-DF2": 1.8, "optB88-vdW": 1.33, "HSE06-D3(BJ)": 1.64, "ωB97M-V": 1.56, "spread": "0.47 eV (27%)"}, "desorption_barrier_of_the_by_product_eV": {"r²SCAN+rVV10": 0.7, "rev-vdW-DF2": 0.67, "optB88-vdW": 0.82, "HSE06-D3(BJ)": 0.68, "ωB97M-V": 0.7, "spread": "0.15 eV (21%)"}, "vibrations": "estimated", "log10_prefactor_per_second_at_250_C": 10.2, "notes_on_the_results": {"doubts": ["Its saddle wasn't followed down to the reactants and the products.", "The search drew one of the face's own O atoms 2.2 Å up, and the energies include that. No barrier to that was calculated.", "The search drew one of the face's own O atoms 2.1 Å up in the products, and the energies include that. No barrier to that was calculated.", "Other bonds changed too, or an inhibitor was pushed up, and the energies include that."]}}, "log10_rate_of_the_fastest_reaction_per_site_per_second": {"r²SCAN+rVV10": [-24.0, -20.2, -17.6], "rev-vdW-DF2": [-24.9, -21.0, -18.2], "optB88-vdW": [-17.9, -15.2, -13.4], "HSE06-D3(BJ)": [-24.0, -20.2, -17.6], "ωB97M-V": [-23.1, -19.5, -17.0], "spread": [7.0, 5.8, 4.8]}}}, "precursor_on_a_layer_with_one_molecule_missing": {"W(110)": {"note": "These take the layer as given, though r²SCAN+rVV10 doesn't show it to stay at 150 or 250 or 350 °C.", "cell": "1.48 nm², with 126 atoms in the slab and its layer, 2×2 k-points and a cutoff of 510 eV", "not_searched": ["No further reaction was searched, since in the learned potential the precursor reacts freely with the face itself."], "whole_molecule": {"held_by": "bonding of its C to the face's W", "shortest_distances_Å": {"its C to the face's W": 2.16}, "height_of_its_Y_above_the_undisturbed_layer's_highest_heavy_atom_Å": -0.4, "bader_charge_of_the_bound_molecule_e": -1.1, "binding_energy_eV": {"r²SCAN+rVV10": -2.61, "rev-vdW-DF2": -2.22, "optB88-vdW": -2.29, "spread": "0.39 eV (15%)"}, "vibrations": "estimated", "desorption": {"log10_prefactor_per_second_at_250_C": 21.3, "log10_rate_constant_per_second": {"r²SCAN+rVV10": [-9.6, -3.7, 0.3], "rev-vdW-DF2": [-5.0, 0.1, 3.5], "optB88-vdW": [-5.8, -0.6, 2.9], "spread": [4.6, 3.8, 3.2]}}}, "fastest_reaction_by_r²SCAN+rVV10_at_250_C": {"equation": "Y(MeCp)₃ → C₁₈H₂₀Y* + H*, by C–H scission", "doubts": ["Some of these results are doubtful; see the notes after them."], "sort": "scission of one of its C–H bonds", "lengths_at_its_top_Å": {"C–H, parting": 1.38}, "barrier_eV": {"r²SCAN+rVV10": 1.12, "rev-vdW-DF2": 1.12, "optB88-vdW": 1.18, "spread": "0.06 eV (5%)"}, "top_eV": {"r²SCAN+rVV10": -1.48, "rev-vdW-DF2": -1.11, "optB88-vdW": -1.12, "spread": "0.37 eV (25%)"}, "reaction_energy_eV": {"r²SCAN+rVV10": -2.74, "rev-vdW-DF2": -2.27, "optB88-vdW": -2.27, "spread": "0.47 eV (17%)"}, "vibrations": "estimated", "log10_prefactor_per_second_at_250_C": 13.1, "notes_on_the_results": {"doubts": ["By r²SCAN+rVV10 at 250 °C its H could return within a second, so its rate holds only if that H is carried off."]}}, "log10_rate_of_the_fastest_reaction_per_site_per_second": {"r²SCAN+rVV10": [2.6, 4.0, 4.1], "rev-vdW-DF2": [2.7, 4.0, 4.1], "optB88-vdW": [1.9, 3.8, 4.1], "spread": [0.8, 0.2, 0.0]}}, "HfO₂": {"note": "These take the layer as given, though r²SCAN+rVV10 doesn't show it to stay at 350 °C.", "cell": "1.19 nm², with 129 atoms in the slab and its layer, 1×1 k-points and a cutoff of 540 eV", "whole_molecule": {"held_by": "no bond or hydrogen bond, going by distances", "shortest_distances_Å": {"its Y to an inhibitor's H": 3.0}, "height_of_its_Y_above_the_undisturbed_layer's_highest_heavy_atom_Å": -0.8, "bader_charge_of_the_bound_molecule_e": 0.02, "binding_energy_eV": {"r²SCAN+rVV10": -1.09, "rev-vdW-DF2": -0.87, "optB88-vdW": -1.36, "HSE06-D3(BJ)": -1.25, "ωB97M-V": -1.3, "spread": "0.49 eV (45%)"}, "vibrations": "estimated", "desorption": {"log10_prefactor_per_second_at_250_C": 18.2, "log10_rate_constant_per_second": {"r²SCAN+rVV10": [6.5, 8.8, 10.3], "rev-vdW-DF2": [9.2, 10.9, 12.1], "optB88-vdW": [3.4, 6.2, 8.1], "HSE06-D3(BJ)": [4.7, 7.3, 9.0], "ωB97M-V": [4.0, 6.8, 8.6], "spread": [5.8, 4.7, 4.0]}}}, "fastest_reaction_by_r²SCAN+rVV10_at_250_C": {"equation": "O–H* + Y(MeCp)₃ → O–Y(MeCp)₂* + MeCpH", "doubts": ["Some of these results are doubtful; see the notes after them."], "sort": "exchange of its MeCp with the face's O–H", "lengths_at_its_top_Å": {"O–H, parting": 1.33, "H–C, forming": 1.35, "Y–O, forming": 2.34}, "barrier_eV": {"r²SCAN+rVV10": 1.37, "rev-vdW-DF2": 1.29, "optB88-vdW": 1.22, "HSE06-D3(BJ)": 1.36, "ωB97M-V": 1.6, "spread": "0.38 eV (28%)"}, "top_eV": {"r²SCAN+rVV10": 0.27, "rev-vdW-DF2": 0.42, "optB88-vdW": -0.13, "HSE06-D3(BJ)": 0.12, "ωB97M-V": 0.29, "spread": "0.55 eV (204%)"}, "reaction_energy_with_the_by_product_in_the_gas_eV": {"r²SCAN+rVV10": -0.86, "rev-vdW-DF2": -0.72, "optB88-vdW": -1.13, "HSE06-D3(BJ)": -1.07, "ωB97M-V": -1.03, "spread": "0.41 eV (48%)"}, "desorption_barrier_of_the_by_product_eV": "The products lie under 0.1 eV higher apart than where the path ended, which may be a strained state.", "vibrations": "calculated and estimated", "log10_prefactor_per_second_at_250_C": 10.7, "notes_on_the_results": {"doubts": ["Other bonds changed too, or an inhibitor was pushed up, and the energies include that."]}}, "log10_rate_of_the_fastest_reaction_per_site_per_second": {"r²SCAN+rVV10": [-6.3, -5.8, -5.5], "rev-vdW-DF2": [-8.0, -7.2, -6.6], "optB88-vdW": [-2.3, -1.9, -2.1], "HSE06-D3(BJ)": [-4.5, -4.3, -4.2], "ωB97M-V": [-6.9, -6.0, -5.6], "spread": [5.7, 5.3, 4.5]}, "other_reactions": [{"equation": "O–[C₃H₉Si]* + Y(MeCp)₃ → O–Y(MeCp)₂* + [C₃H₉Si]MeCp, where the inhibitor's group is in square brackets", "doubts": ["Its way in between the inhibitors wasn't followed all the way from the gas, and may have a higher point.", "Some of these results are doubtful; see the notes after them."], "r²SCAN+rVV10": {"reaction_energy_with_the_by_product_in_the_gas_eV": 1.04}, "notes_on_the_results": {"doubts": ["Other bonds changed too, or an inhibitor was pushed up, and the energies include that."]}}]}}, "comparison": {"about": "These are calculated steps on ideal slabs, and no forecast of whether or where a film grows, even where the methods agree. A rule that we built on such steps called 22 of 50 published cases of selective deposition rightly (44%), where always saying “no selectivity” gets 25. What follows comes from the same states as the rates above. The precursor's uptake is how often an empty site gains it for at least a second. Where the bound molecule stays that long, every collision is assumed to count, less any that a calculated saddle before that state turns back. Otherwise it's the collisions times the chance of its likeliest reaction that leaves its central atom there. It has a range where a product can fall back or carry that atom off, or where the whole molecule, if it ignored its neighbours, would fill most sites but leaves within a second, as the further step that uses that state up takes a second or no time. Where r²SCAN+rVV10 has a by-product leave within that second, its calculated exit is the further step, and gives no range. By our own criterion the inhibitor stays where a lone molecule takes the layer's form within 100 s at 100 Pa, and then can't return to the gas within a second. A form that loses an H to a metal, or an acidic one to a bare metallic nitride's N or a metal's adsorbed O (whose hop to the metal is assumed), stays instead unless it's over 0.2 eV uphill in free energy, with that H adsorbed or gone as H₂ at 0.1 Pa, and always where we lack the H's energy. The layer is then taken to be complete, unless heat removes one of its molecules, or takes one over the top of a scission on a metal (other than a β hydrogen's), within a second, which may only thin it, and the precursor then has no rate. Nor has it where a form that wouldn't last crosses such a top, or loses one of two fragments other than H, sooner than it returns to the gas. Otherwise, where no form stays the surface is taken to be clean, though a few molecules may still break there, and where only another form does, whose layer wasn't calculated, the precursor has no rate. A layer is full by our own cut-off on what a further molecule gains, and a missing molecule's site is as it was before the inhibitor came. Further bonds, cross-links and reactions of a molecule's leftover ligands are left out, and only a few sorts of loss were searched. A form that has given off a by-product is assumed not to return, though on a hydroxylated oxide it might, by taking a neighbouring OH's proton.", "the_inhibitor's_fate": {"W(110)": {"note": "These leave out a possible way of decomposing, which wasn't searched.", "r²SCAN+rVV10": ["thins or decomposes", "thins or decomposes", "thins or decomposes"], "rev-vdW-DF2": ["thins or decomposes", "thins or decomposes", "thins or decomposes"], "optB88-vdW": ["thins or decomposes", "thins or decomposes", "thins or decomposes"]}, "HfO₂": {"r²SCAN+rVV10": ["stays", "stays", "thins or decomposes"], "rev-vdW-DF2": ["stays", "stays", "thins or decomposes"], "optB88-vdW": ["stays", "stays", "thins or decomposes"], "HSE06-D3(BJ)": ["stays", "stays", "thins or decomposes"], "ωB97M-V": ["stays", "stays", "stays"]}}, "log10_of_the_precursor's_uptake_on_W(110)_over_that_on_HfO₂": {"without the inhibitor": {"r²SCAN+rVV10": [0.0, 0.0, 0.0], "rev-vdW-DF2": [0.0, 0.0, 0.4], "optB88-vdW": [0.0, 0.0, 0.0], "spread": [0.0, 0.0, 0.4]}}, "at_250_C": {"the inhibitor": "By r²SCAN+rVV10, on W(110) the inhibitor thins or decomposes, and on HfO₂ it stays. On W(110) heat breaks up a better-held molecule of the layer in very roughly 10^-11 s (C₅H₁₄NSi* → CH₂* + C₄H₁₂NSi*, -0.3 eV), though its fragments may rejoin. What that leaves can differ from the calculated gap. On W(110) H₂O removes a better-held molecule of the layer in about 10^1 s (C₅H₁₄NSi* + H₂O → SiMe₃(NMe₂) + OH*, +0.4 eV), which may only thin it, as it's crowded. What that leaves can differ from the calculated gap. On HfO₂ heat removes a better-held molecule of the layer in about 10^3 s (C₃H₉OSi* + H* → C₃H₁₀OSi, +2.3 eV). What that leaves can differ from the calculated gap. On HfO₂ H₂O removes a better-held molecule of the layer in about 10^-1 s (C₃H₉OSi* + H₂O → C₃H₁₀OSi + OH*, +0.5 eV). What that leaves can differ from the calculated gap. On HfO₂ one more molecule would still lower the free energy, by about 0.8 eV, so a real layer is probably denser, and may block better.", "without the inhibitor": "By r²SCAN+rVV10, on W(110) the precursor binds by 3.9 eV and stays, and is assumed to be taken up at every collision, which is an upper limit, as any barrier on its way in is left out. On W(110) its bound state already has a bond far longer than in the gas, and so is partly reacted. On HfO₂ the precursor is taken up by reacting (O–H* + Y(MeCp)₃ → O–Y(MeCp)₂* + MeCpH), at about 10^4 s⁻¹. Its calculated uptake is within tenfold on the two by all 3 methods. It's over 1 s⁻¹ on both by all 3 methods."}}, "run_times": {"about": "Measured hours of all the calculations that this pair draws on, most of which other records share. A card is a GPU.", "programs": ["dft", "dft", "PET-MAD-S 1.6.0", "simple-dftd3 1.7"], "r²SCAN+rVV10": {"core_hours": 2226.93}, "rev-vdW-DF2": {"core_hours": 123.61}, "optB88-vdW": {"core_hours": 163.11}, "HSE06-D3(BJ)": {"core_hours": 87.43, "card_hours": 0.21}, "ωB97M-V": {"core_hours": 212.82, "card_hours": 0.48}, "searches, and other runs": {"core_hours": 721.36, "card_hours": 0.29}}}